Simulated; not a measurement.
{"formula": "TaIr2Zn", "space_group": "Pmmm", "property": "electric field gradients and quadrupole couplings", "method": {"name": "r²SCAN", "program": "dft", "known_error": "These runs use's own PAW data, which differ from the ground state's."}, "notes": ["The gradients are for atoms at rest. Vzz is the tensor's principal value of largest size. A coupling is the size of eQVzz/h, for the isotope's tabulated quadrupole moment Q (Stone, IAEA, INDC(NDS)-0833, 2021).", "Spin–orbit coupling is left out, which can move the gradients at and beside Ta and Ir. In our tests it moved some heavy elements' by next to nothing, and Bi's in Bi₂Se₃ by over half."], "caution": "Some of these results are doubtful; see the notes after them.", "values": {"sites": {"Ta": {"Vzz_1e21_V_per_m2": 8.1, "asymmetry": 0.04, "isotope": "181Ta", "quadrupole_coupling_size_MHz": 621, "highest_NQR_line_MHz": 133}, "Ir": {"Vzz_1e21_V_per_m2": 17.7, "asymmetry": 0.01, "Vzz_axis": "along b", "isotope": "191Ir", "quadrupole_coupling_size_MHz": 349, "highest_NQR_line_MHz": 175}, "Zn": {"Vzz_1e21_V_per_m2": 1.94, "asymmetry": 0.18, "isotope": "67Zn", "quadrupole_coupling_size_MHz": 5.71, "highest_NQR_line_MHz": 1.7}}}, "structure": {"cell": {"a": 2.911, "b": 3.531, "c": 5.771}, "sites": [["Ta", "1a", 0, 0, 0], ["Ir", "2t", 0.5, 0.5, 0.2573], ["Zn", "1c", 0, 0, 0.5]], "relaxed_in": "r²SCAN", "starting_structure": "a calculated one from the Alexandria database"}, "ground_state": {"method": "r²SCAN", "program": "dft", "energy_above_hull_meV_per_atom": 59, "magnetic_order": "none"}, "notes_on_the_results": {"notes": ["By Löwdin's projections in the DFT code, Ir's d orbitals hold 8.12 electrons, and dxy + dx²−y² − (dxz + dyz)/2 − dz² is −0.05, with z along the axis of Vzz. These counts move charge from anions to cations, so they compare only between sites with like neighbours, and to about 0.03 electron. A positive imbalance makes Vzz more positive, but uneven p orbitals, which aren't counted, often outweigh it.", "The gradient at Ir is less sure than the known error says.", "At Ta and Zn, a coarser mesh of k-points may change the gradient by up to a quarter, or by 0.04 × 10²¹ V/m² where it is small.", "The remaining notes are on the crystal's structure and ground state.", "The crystal lies 59 meV per atom above another structure of this formula, one from Alexandria in space group I4/mmm."]}, "run_times": {"this_property": ["r²SCAN single point with electric field gradients (4 atoms, 16,632 k-points): 3.2 min on 4 vCPUs (Intel Xeon).", "r²SCAN single point with electric field gradients on a coarser k-mesh as a check (4 atoms, 6,400 k-points): 2.5 min on 4 vCPUs (Intel Xeon).", "r²SCAN single point (4 atoms, 3,328 k-points): 47 s on 4 vCPUs (Intel Xeon).", "Together these used 26 vCPU-minutes."]}}